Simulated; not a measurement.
{"formula": "Sc6MgIn", "space_group": "P4/mmm", "property": "surface energy and work function", "of": {"face": "(0 0 1)", "terminations": ["ScIn, with 2 Sc at 2.25 Å beneath it as cut", "2 Sc, with ScMg at 2.35 Å beneath it as cut"]}, "method": {"name": "r²SCAN on a slab", "program": "dft", "known_error": "In our r²SCAN tests on four faces of Fe and Ni, work functions were 0.25 to 1.0 eV too low, and Fe's mean surface energy matched measurement; other magnets' are untested."}, "notes": ["The slab was started in the crystal's magnetic order, and no other was tried at the face.", "The surface stress is rough: in our test on one face of a metal, it went from 0.8 to 1.9 N/m with the mesh and the thickness.", "The moments are sizes, for each element's outermost atoms, however deep those lie. Each is within a sphere whose radius is about 0.4 of its atom's shortest bond, so a change in that bond at the face changes the value by that alone.", "The cut breaks 19.4 Sc–In (3.20 Å) and 19.4 Sc–Sc (3.20 Å) bonds per nm², for the two new faces together.", "The slab's two sides differ, so its energy and stress are their means, and any pair of numbers is in the order of the terminations.", "The slab is bare and stoichiometric. A learned potential (PET-OMat) chose its cut and starting positions, from which r²SCAN relaxed it, with its middle held. A reconstruction may have been missed, and no other thickness was tried.", "The remaining notes are on the crystal's structure and ground state.", "r²SCAN can give a metal moments that are too large, or that the real one lacks, and can choose the wrong order."], "caution": "The crystal's structure or ground state is in some doubt; see the notes after the results.", "values": {"mean_surface_energy_J_per_m2": 1.2, "work_function_eV": [3.32, 3.31], "mean_tensile_surface_stress_averaged_over_directions_N_per_m": 0.9, "outer_atoms_move_out_from_slab_middle_A": [{"Sc": 0.08, "In": -0.18}, {"Sc": -0.11}], "moment_within_spheres_of_topmost_atoms_μB": [{"Sc": 0.01}, {"Sc": 0.62}], "their_moment_within_spheres_in_the_crystal_μB": [{"Sc": 0.49}, {"Sc": 0.44}]}, "structure": {"cell": {"a": 4.545, "c": 9.205}, "sites": [["Sc", "1a", 0, 0, 0], ["Sc", "1b", 0, 0, 0.5], ["Sc", "4i", 0, 0.5, 0.2554], ["Mg", "1c", 0.5, 0.5, 0], ["In", "1d", 0.5, 0.5, 0.5]], "relaxed_in": "r²SCAN", "starting_structure": "a calculated one from the Alexandria database", "slab": {"atoms": 16, "thickness_A": 18.4, "surface_cell": {"a": 4.55, "b": 4.55, "gamma": 90.0}}}, "ground_state": {"method": "r²SCAN", "program": "dft", "energy_above_hull_meV_per_atom": 40, "magnetic_order": "ferromagnetic", "kind_of_order_is_decided_in_this_method": false}, "notes_on_the_results": {"notes": ["Another cut of this face gives 1.14 J/m², as the mean of its two sides.", "The remaining notes are on the crystal's structure and ground state.", "The magnetic order is undecided, since the lowest states are too close to rank with confidence."]}, "run_times": {"this_property": ["The learned potential PET-OMat, first guess at the structure, which DFT may not use (8 atoms): 10 s on 4 vCPUs (Intel Xeon).", "The learned potential PET-OMat, screening and relaxations of candidate slabs, 3 runs (at most 96 atoms): from 31 s (1 face) to 1.8 min (13 faces) on 16 vCPUs (Intel Xeon), summing to 3.1 min.", "r²SCAN relaxation in a fixed cell, 6 runs (spin-polarised, cell with vacuum): from 31 s (16 atoms, 64 k-points, 5 steps) to 8.2 min (48 atoms, 16 k-points, 5 steps) on 16 vCPUs (AMD EPYC), summing to 18 min.", "r²SCAN single point, 11 runs (spin-polarised): from 16 s (8 atoms, 1,152 k-points) to 5.6 min (48 atoms, 36 k-points, cell with vacuum) on 16 vCPUs (AMD EPYC), summing to 20 min.", "Together these used 11 vCPU-hours.", "These runs were for 6 cuts of its faces together."]}}